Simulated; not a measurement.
{"material": "amorphous SiO₂/largely crystalline HfO₂ with an oxide layer of 75% Na and 25% Ti", "family": "dipole layers between amorphous silica and largely crystalline hafnia", "design": {"dopant": "Ti", "codopant": "Na", "share": 75}, "added_cations_1e14_per_cm2": {"Na": 5.44, "Ti": 1.81}, "method": "Learned potentials made this structure. NEP89 quenched the two films, and PET-MAD relaxed them, and then, with every mass set to 25 u, melted the middle of the stack at 5000 K, held it at 3200 K for 4.5 ps, cooled it to 1400 K in 9 ps and then to 100 K, and relaxed it. r²SCAN at 500 eV (PAW, Γ point, dipole correction) then relaxed it for up to 12 steps, towards 0.12 eV/Å. Atoms tagged 0 stayed where the potentials put them, and those tagged 2 moved as one body. The undoped stacks' and crystalline oxides' values were calculated beforehand in the DFT code, with the same PAW files. A threshold shift is the vacuum step of a blank, which is the same stack with a layer of HfO₂, less this stack's.", "check_against_measurements": "This method missed its check: for six elements, differences between mean shifts were 0.32 V off, where 0.25 was allowed and predicting no change gives 0.44. That supports a large change's direction, and not its size. The other quantities are unchecked. No measured shift was compared for Na. Measured with Ti alone, in other stacks: about +0.25 V for 1 nm of its oxide (Maeng et al., Applied Physics Letters 96, 082905, 2010).", "limits": "There is no silicon channel, gate metal or fixed charge, and the layer was put at the interface by hand. The potentials have no explicit long-range electrostatics. PET-MAD's energies favour large dipoles more than r²SCAN's do, so it probably exaggerates differences between layers. The slab's free faces can set its gap. The melt's height is fixed by an assumed volume for each oxide, which the added thickness mostly repeats.", "note": "This is one small glass. Its step scatters from glass to glass by 0.6 to 1.2 V, depending on the layer, so only the mean of many is a prediction. A state's shares are as the DFT code divides it among the atoms, and another division would give other shares.", "zero_of_the_shifts": "The blank only adds HfO₂ to HfO₂, which should shift nothing, yet its vacuum step lies 0.26 ± 0.05 V from that of the stack with no layer, for an unknown cause. So the zero of these shifts is unsure by about that much, and those from the blank were mostly more negative than the measured ones.", "threshold_shift_of_all_cells_V": {"mean": -1.309, "standard_error": 0.075, "cells": 128, "mean_from_the_stack_with_no_layer": -1.045}, "r2SCAN": {"vacuum_step_hafnia_less_silica_eV": 0.152, "slab_gap_eV": 3.07, "highest_filled_state_shares": {"O": 0.93, "Si": 0.05, "Hf": 0.0, "Na": 0.02, "Ti": 0.0}, "lowest_empty_state_shares": {"O": 0.6, "Si": 0.35, "Hf": 0.0, "Na": 0.04, "Ti": 0.0}, "threshold_shift_V": -1.77, "largest_force_left_eV_per_angstrom": 0.085, "dopants": {"Na": {"effective_coordination_number": 3.78, "oxygen_bond_angstrom": 2.31, "share_of_its_oxygens_on_Si": 0.75, "share_of_its_oxygens_on_Hf": 0.33}, "Ti": {"effective_coordination_number": 3.89, "oxygen_bond_angstrom": 1.808, "share_of_its_oxygens_on_Si": 0.62, "share_of_its_oxygens_on_Hf": 0.25}}, "Si_O_Si_bridges": 43, "oxygens_on_one_Si": 11, "O_O_bonds": 0}, "structure_from_the_learned_potentials": {"cell_angstrom": [10.5, 10.5, 28.0], "elements": "O O O O O O Si Si O Si Si O Si Si O O O Si O O O O O Si O Si O O O O O O Si O O Si Si Si O Si O O O O Si O O O Si O O Si Si Si O Si O O O Si O Si O O O Si O O O Si O O O Hf O Hf O O Hf O O O O O Hf Hf O O O O O O Hf O Hf O O O O Hf O O O O O O Hf Hf Hf Hf O O Hf O O O Hf Hf O O O Hf O O O Hf Hf Hf O Hf O O O Hf Hf O O Hf O O O O O Hf O O O Na Na Na Na Ti Na Ti O O O Na O", "tags": "010010110101110000001111100001100101110110010101000011100010001111111111211221122212122212112112111122211112121122222122212122222121121112112111111111111111111", "positions_angstrom": [[6.141, 8.973, 7.303], [9.452, 5.343, 11.569], [9.391, 1.949, 9.062], [10.166, 5.298, 6.256], [0.884, 8.014, 10.002], [6.963, 2.756, 8.415], [8.361, 3.2, 9.141], [2.476, 10.05, 14.148], [1.742, 6.793, 5.484], [4.289, 8.774, 10.509], [8.683, 5.002, 6.863], [2.44, 3.322, 10.72], [7.948, 4.772, 11.482], [4.543, 0.76, 12.076], [5.403, 3.307, 6.457], [3.148, 7.397, 7.661], [1.824, 9.548, 7.986], [3.17, 6.574, 6.257], [3.683, 3.306, 8.435], [4.172, 9.455, 9.052], [3.292, 0.45, 13.056], [8.654, 0.388, 11.134], [6.946, 5.657, 10.524], [3.099, 2.291, 9.658], [5.276, 7.497, 10.205], [0.199, 6.823, 6.007], [8.494, 9.266, 6.579], [4.538, 7.1, 5.528], [6.724, 8.22, 5.007], [2.081, 1.32, 9.041], [0.192, 2.879, 15.563], [7.877, 6.436, 6.641], [0.592, 8.653, 8.573], [4.247, 1.527, 10.615], [10.077, 9.801, 9.056], [9.047, 0.389, 9.566], [1.294, 8.552, 11.684], [8.54, 8.558, 14.761], [7.638, 0.006, 8.817], [2.927, 4.662, 11.41], [5.13, 9.763, 11.5], [3.407, 5.007, 6.508], [8.854, 4.558, 8.436], [0.197, 7.479, 12.324], [5.357, 8.448, 5.946], [1.626, 5.613, 11.315], [4.016, 9.436, 6.288], [5.709, 1.514, 12.79], [8.147, 7.855, 5.797], [7.968, 3.675, 6.177], [6.979, 1.038, 6.469], [7.304, 10.127, 7.29], [0.431, 1.791, 14.342], [5.448, 5.907, 9.907], [8.636, 9.339, 13.284], [4.506, 4.257, 7.424], [0.11, 7.644, 7.409], [5.345, 5.358, 8.337], [8.562, 6.962, 14.457], [3.329, 9.028, 7.736], [9.567, 7.525, 5.029], [6.842, 2.643, 6.805], [8.037, 3.345, 10.691], [1.366, 2.63, 13.313], [2.9, 8.454, 11.195], [9.535, 10.459, 12.49], [3.33, 4.494, 12.978], [3.316, 9.535, 15.433], [4.272, 5.188, 10.698], [0.326, 5.895, 12.24], [1.918, 8.753, 13.375], [0.413, 9.981, 11.796], [10.309, 3.62, 22.991], [3.288, 9.326, 17.512], [10.129, 7.83, 18.737], [10.307, 10.31, 21.466], [5.058, 9.192, 21.178], [6.822, 5.328, 19.287], [5.052, 6.819, 18.831], [5.057, 6.47, 20.979], [5.058, 3.94, 21.169], [6.805, 3.621, 22.988], [3.114, 2.607, 18.745], [8.557, 9.195, 21.173], [5.063, 1.524, 18.837], [6.807, 5.059, 21.459], [10.31, 6.426, 22.931], [10.305, 1.177, 22.942], [8.424, 2.806, 17.271], [1.556, 9.19, 21.174], [10.311, 5.306, 19.336], [3.271, 5.347, 19.288], [1.556, 7.718, 22.563], [3.329, 0.075, 19.315], [3.469, 4.183, 17.494], [8.558, 3.945, 21.177], [6.776, 0.084, 19.299], [1.559, 0.132, 17.389], [8.674, 5.369, 17.274], [6.672, 9.45, 17.468], [5.065, 1.219, 20.982], [8.557, 6.472, 20.976], [3.304, 8.866, 22.993], [7.034, 7.834, 18.663], [1.602, 8.041, 17.214], [1.269, 0.479, 14.755], [6.798, 4.082, 17.532], [1.557, 2.471, 22.567], [8.598, 6.519, 18.913], [5.057, 7.719, 22.566], [3.031, 3.789, 15.585], [6.809, 2.583, 19.126], [10.309, 5.057, 21.46], [3.308, 6.424, 22.935], [1.562, 6.467, 20.977], [10.306, 8.867, 22.99], [3.307, 10.304, 21.465], [10.443, 9.394, 17.5], [6.806, 6.427, 22.934], [6.808, 8.868, 22.991], [8.558, 1.225, 20.982], [1.57, 1.338, 18.962], [1.559, 3.938, 21.173], [9.846, 8.86, 15.663], [3.308, 3.618, 22.99], [3.308, 5.056, 21.46], [8.556, 7.722, 22.561], [5.059, 2.473, 22.564], [3.31, 1.176, 22.934], [8.51, 1.423, 18.824], [1.553, 1.218, 20.984], [5.015, 5.48, 17.389], [4.994, 8.181, 17.258], [6.808, 10.31, 21.466], [10.161, 3.951, 17.263], [10.319, 0.083, 19.348], [5.122, 2.929, 17.311], [8.558, 2.472, 22.568], [3.27, 7.842, 19.043], [10.49, 2.577, 18.675], [6.812, 1.178, 22.942], [9.652, 1.241, 13.483], [5.058, 0.193, 17.343], [1.543, 6.618, 18.774], [0.681, 5.363, 13.759], [7.374, 4.492, 12.922], [6.682, 4.531, 15.568], [0.783, 1.224, 7.501], [5.337, 3.159, 14.208], [0.894, 7.382, 14.892], [6.82, 8.223, 12.114], [2.002, 4.074, 14.149], [4.963, 8.151, 14.938], [7.15, 5.736, 14.29], [8.57, 10.405, 17.463], [7.178, 8.963, 15.549], [5.911, 6.732, 13.662], [6.6, 1.594, 10.768], [1.475, 5.095, 17.341]]}, "structure_after_r2SCAN": {"cell_angstrom": [10.5, 10.5, 28.0], "elements": "O O O O O O Si Si O Si Si O Si Si O O O Si O O O O O Si O Si O O O O O O Si O O Si Si Si O Si O O O O Si O O O Si O O Si Si Si O Si O O O Si O Si O O O Si O O O Si O O O Hf O Hf O O Hf O O O O O Hf Hf O O O O O O Hf O Hf O O O O Hf O O O O O O Hf Hf Hf Hf O O Hf O O O Hf Hf O O O Hf O O O Hf Hf Hf O Hf O O O Hf Hf O O Hf O O O O O Hf O O O Na Na Na Na Ti Na Ti O O O Na O", "tags": "010010110101110000001111100001100101110110010101000011100010001111111111211221122212122212112112111122211112121122222122212122222121121112112111111111111111111", "positions_angstrom": [[6.141, 8.973, 7.303], [9.482, 5.328, 11.467], [9.391, 1.949, 9.062], [10.166, 5.298, 6.256], [0.858, 7.995, 9.992], [6.963, 2.756, 8.415], [8.363, 3.196, 9.133], [2.374, 10.086, 14.063], [1.742, 6.793, 5.484], [4.252, 8.77, 10.511], [8.683, 5.002, 6.863], [2.416, 3.326, 10.692], [7.965, 4.796, 11.441], [4.47, 0.765, 12.05], [5.403, 3.307, 6.457], [3.148, 7.397, 7.661], [1.824, 9.548, 7.986], [3.17, 6.574, 6.257], [3.683, 3.306, 8.435], [4.172, 9.455, 9.052], [3.152, 0.478, 12.942], [8.6, 0.398, 11.106], [6.956, 5.689, 10.495], [3.08, 2.29, 9.636], [5.226, 7.483, 10.204], [0.199, 6.823, 6.007], [8.494, 9.266, 6.579], [4.538, 7.1, 5.528], [6.724, 8.22, 5.007], [2.05, 1.338, 9.006], [0.082, 2.896, 15.47], [7.877, 6.436, 6.641], [0.592, 8.653, 8.573], [4.236, 1.532, 10.582], [10.077, 9.801, 9.056], [9.044, 0.393, 9.556], [1.244, 8.554, 11.665], [8.421, 8.515, 14.654], [7.638, 0.006, 8.817], [2.926, 4.642, 11.412], [5.077, 9.76, 11.51], [3.407, 5.007, 6.508], [8.854, 4.558, 8.436], [0.138, 7.476, 12.283], [5.357, 8.448, 5.946], [1.658, 5.642, 11.308], [4.016, 9.436, 6.288], [5.598, 1.502, 12.842], [8.147, 7.855, 5.797], [7.968, 3.675, 6.177], [6.979, 1.038, 6.469], [7.304, 10.127, 7.29], [0.291, 1.802, 14.261], [5.438, 5.898, 9.911], [8.537, 9.293, 13.182], [4.506, 4.257, 7.424], [0.11, 7.644, 7.409], [5.345, 5.358, 8.337], [8.409, 6.927, 14.345], [3.329, 9.028, 7.736], [9.567, 7.525, 5.029], [6.842, 2.643, 6.805], [8.03, 3.356, 10.677], [1.175, 2.645, 13.19], [2.853, 8.45, 11.169], [9.451, 10.437, 12.455], [3.259, 4.422, 12.987], [3.234, 9.601, 15.335], [4.302, 5.138, 10.728], [0.32, 5.9, 12.19], [1.855, 8.75, 13.33], [0.342, 9.978, 11.774], [10.173, 3.626, 22.848], [3.169, 9.34, 17.396], [10.006, 7.826, 18.596], [10.171, 10.316, 21.322], [4.922, 9.198, 21.035], [6.688, 5.34, 19.149], [4.932, 6.825, 18.688], [4.921, 6.476, 20.836], [4.922, 3.946, 21.026], [6.669, 3.627, 22.845], [2.989, 2.608, 18.639], [8.421, 9.201, 21.03], [4.938, 1.526, 18.704], [6.671, 5.065, 21.316], [10.174, 6.432, 22.788], [10.169, 1.183, 22.799], [8.312, 2.833, 17.153], [1.42, 9.196, 21.031], [10.171, 5.287, 19.169], [3.121, 5.349, 19.16], [1.42, 7.724, 22.419], [3.202, 0.077, 19.176], [3.334, 4.173, 17.393], [8.422, 3.951, 21.033], [6.647, 0.086, 19.16], [1.428, 0.139, 17.257], [8.529, 5.398, 17.127], [6.546, 9.464, 17.335], [4.929, 1.225, 20.838], [8.421, 6.479, 20.833], [3.168, 8.872, 22.85], [6.913, 7.844, 18.518], [1.488, 8.053, 17.08], [1.153, 0.498, 14.654], [6.673, 4.084, 17.411], [1.421, 2.477, 22.424], [8.462, 6.534, 18.778], [4.921, 7.725, 22.422], [2.884, 3.629, 15.528], [6.686, 2.584, 18.991], [10.173, 5.063, 21.316], [3.172, 6.43, 22.791], [1.426, 6.474, 20.833], [10.17, 8.874, 22.846], [3.171, 10.31, 21.321], [10.317, 9.399, 17.377], [6.67, 6.433, 22.79], [6.672, 8.874, 22.848], [8.422, 1.231, 20.838], [1.44, 1.346, 18.827], [1.423, 3.944, 21.029], [9.727, 8.819, 15.551], [3.172, 3.624, 22.846], [3.172, 5.062, 21.316], [8.42, 7.729, 22.418], [4.923, 2.479, 22.42], [3.174, 1.182, 22.791], [8.394, 1.432, 18.684], [1.417, 1.224, 20.841], [4.857, 5.489, 17.259], [4.872, 8.195, 17.125], [6.672, 10.317, 21.323], [10.03, 3.998, 17.179], [10.192, 0.083, 19.208], [4.993, 2.936, 17.192], [8.422, 2.478, 22.425], [3.146, 7.843, 18.912], [10.369, 2.581, 18.549], [6.676, 1.184, 22.798], [9.497, 1.208, 13.466], [4.947, 0.211, 17.204], [1.422, 6.63, 18.633], [0.631, 5.373, 13.714], [7.399, 4.502, 12.876], [6.488, 4.506, 15.463], [0.764, 1.141, 7.454], [5.095, 2.979, 14.416], [0.848, 7.371, 14.858], [6.79, 8.149, 11.997], [1.877, 4.018, 14.104], [4.878, 8.221, 14.77], [6.977, 5.716, 14.203], [8.449, 10.416, 17.324], [7.06, 8.95, 15.421], [5.764, 6.708, 13.513], [6.61, 1.657, 10.913], [1.36, 5.125, 17.179]]}, "run_times": ["melt and quench of 2 cells with the learned potential PET-MAD, 64 runs (159 atoms): 2,550 to 6,234 s each on 4 vCPUs (AMD EPYC, Intel Xeon).", "r²SCAN relaxation, 128 runs (159 atoms): 99 to 938 s each on 16 vCPUs (AMD EPYC, Intel Xeon).", "HSE06 single point, 4 runs (159 atoms): 542 to 815 s each on 16 vCPUs (AMD EPYC, Intel Xeon)."]}